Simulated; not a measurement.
{"formula": "KCu2TaS4", "space_group": "Ama2", "property": "effective masses", "method": {"name": "r²SCAN without spin–orbit coupling or phonons, as the bare bands' conductivity masses, averaged over each edge's carriers at 300 K", "program": "The DFT code and BoltzTraP2 26.3.1", "known_error": "In our tests against HSE06 with spin–orbit coupling, r²SCAN's mean masses were 8% off for the electrons of 12 semiconductors and 13% off for the holes of nine, which were mostly too light."}, "notes": ["A carrier's mass is the harmonic mean over directions.", "The distance to the next band is the least at one k-point, among the states within 0.1 eV of the edge.", "Spin–orbit coupling on its heavy atoms can change the masses markedly.", "Coordinates of k are in the reciprocal axes of the conventional cell.", "The remaining notes are on the crystal's structure and ground state.", "r²SCAN puts Cu's and Ag's filled d levels too high, so such a compound's gap is typically 0.6 to 1.1 eV too narrow, and can close."], "values": {"electron_mass_mₑ": 2.0, "electron_masses_by_direction_mₑ": {"along a": 1.0, "along c": 2.1, "along b": 36}, "electron_density_of_states_mass_mₑ": 3.5, "effective_density_of_conduction_states_at_300_K_per_cm3": 1.6e+20, "conduction_bottom_at": "near k = (0, 0, 0.47)", "distance_to_the_next_conduction_band_eV": 0.0, "hole_mass_mₑ": 1.7, "hole_masses_by_direction_mₑ": {"along a": 0.74, "along c": 4.1, "along b": 6.7}, "hole_density_of_states_mass_mₑ": 2.6, "effective_density_of_valence_states_at_300_K_per_cm3": 1e+20, "valence_top_at": "zone-boundary point k = (0, 1, 0)", "distance_to_the_next_valence_band_eV": 0.0}, "structure": {"cell": {"a": 7.47, "b": 18.433, "c": 5.505}, "sites": [["K", "4b", 0.25, 0.1789, 0], ["Cu", "4a", 0, 0, 0.2692], ["Cu", "4b", 0.25, 0.3952, 0.2501], ["Ta", "4b", 0.25, 0.3892, 0.7498], ["S", "4b", 0.25, 0.2918, 0.4953], ["S", "4b", 0.25, 0.4938, 0.5146], ["S", "8c", 0.0015, 0.3941, 0.9948]], "relaxed_in": "r²SCAN", "starting_structure": "a calculated one from the Open Quantum Materials Database"}, "ground_state": {"method": "r²SCAN", "program": "dft", "energy_above_hull_meV_per_atom": 0, "magnetic_order": "none"}, "run_times": {"this_property": ["r²SCAN single point with band energies, 5 runs (16 atoms, 24 k-points): from 17 s (bands at 219 k-points) to 84 s (bands at 320 k-points) on 16 vCPUs, summing to 3.7 min.", "BoltzTraP2, band interpolation and Boltzmann transport (16 atoms, 9 bands, 471 irreducible k-points): 6 s on 4 vCPUs (AMD EPYC).", "Together these used 60 vCPU-minutes."]}}